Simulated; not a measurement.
{"formula": "Li2MnFe(BO3)2", "space_group": "Cc", "property": "magnetic ordering temperature, exchange couplings and magnons", "method": {"name": "r²SCAN+U (U = 1.7 eV on Mn and 2.5 eV on Fe) fit to collinear orders' energies, with a classical Monte Carlo", "program": "The DFT code and UppASD 6.0.2", "known_error": "On oxides and fluorides with a U it was mostly too low, and came within a quarter of the measured ordering temperature for 7 of 9 in our first test but only 1 of 11 in a second, where it gave 0.1 to 2 times the measured one, and it was far too high for a ferromagnetic iodide."}, "notes": ["These values belong to the calculated collinear order, which may well not be the real one, and another order would have others.", "The couplings are from the energies of collinear orders, with the relaxed crystal held. 22 runs were made, in cells of up to 48 atoms. The k-meshes have 24 to 42 points.", "The model leaves out anisotropy, which can hold a collinear order against a small gain.", "The Curie–Weiss temperature is much rougher than an ordering temperature, and can have the wrong sign where couplings compete.", "A coupling's neighbours are the number of such pairs that an atom of its first site has, on average.", "With a U the couplings and magnons may still be too strong. Classical spins order too low, which can hide that in the temperature.", "The remaining notes are on the crystal's structure and ground state.", "In our tests on oxides, the gap in r²SCAN with a U missed measured ones by 0.5 eV on average, and was about as often too wide as too narrow.", "r²SCAN+U can choose the wrong magnetic order, or give one to a crystal that really has none."], "caution": "Some of these results are doubtful; see the notes after them.", "structure": {"cell": {"a": 5.184, "b": 8.931, "c": 10.244, "beta": 91.25}, "sites": [["Li", "4a", 0, 0.0049, 0], ["Li", "4a", 0.1759, 0.4888, 0.2472], ["Mn", "4a", 0.0037, 0.333, 0.5296], ["Fe", "4a", 0.1808, 0.1564, 0.2819], ["B", "4a", 0.0074, 0.3314, 0.0396], ["B", "4a", 0.1717, 0.1693, 0.7881], ["O", "4a", 0.0207, 0.0432, 0.8032], ["O", "4a", 0.0594, 0.3029, 0.7496], ["O", "4a", 0.1111, 0.1917, 0.0694], ["O", "4a", 0.1592, 0.4564, 0.0543], ["O", "4a", 0.2533, 0.1564, 0.4971], ["O", "4a", 0.4343, 0.1616, 0.815]], "relaxed_in": "r²SCAN+U (U = 1.7 eV on Mn and 2.5 eV on Fe)", "starting_structure": "a calculated one from the Materials Project"}, "values": {"neel_temperature_K": null, "mean_field_temperature_K": null, "curie_weiss_temperature_K": 7.9, "model_keeps_the_order": false, "magnon_bandwidth_meV": null, "mean_spins_with_what_they_induce_μB": {"Mn": 5.0, "Fe": 4.0}, "chief_couplings": [{"pair": "Mn–Fe", "distance_Å": 3.11, "neighbours": 1, "spins": "parallel", "J_meV": 4.81}, {"pair": "Mn–Fe", "distance_Å": 3.14, "neighbours": 1, "spins": "parallel", "J_meV": 2.72}, {"pair": "Mn–Fe", "distance_Å": 4.17, "neighbours": 1, "spins": "opposed", "J_meV": -0.23}, {"pair": "Mn–Fe", "distance_Å": 5.16, "neighbours": 1, "spins": "parallel", "J_meV": -1.02}, {"pair": "Mn–Fe", "distance_Å": 5.16, "neighbours": 1, "spins": "opposed", "J_meV": -0.26}, {"pair": "Mn–Fe", "distance_Å": 5.24, "neighbours": 1, "spins": "opposed", "J_meV": -0.16}, {"pair": "Mn–Fe", "distance_Å": 5.31, "neighbours": 1, "spins": "opposed", "J_meV": -0.23}, {"pair": "Mn–Mn", "distance_Å": 5.16, "neighbours": 2, "spins": "opposed", "J_meV": -0.96}, {"pair": "Mn–Mn", "distance_Å": 5.16, "neighbours": 2, "spins": "opposed", "J_meV": -0.54}, {"pair": "Mn–Mn", "distance_Å": 5.18, "neighbours": 2, "spins": "parallel", "J_meV": -0.59}, {"pair": "Fe–Fe", "distance_Å": 5.16, "neighbours": 2, "spins": "opposed", "J_meV": -0.86}, {"pair": "Fe–Fe", "distance_Å": 5.18, "neighbours": 2, "spins": "parallel", "J_meV": -0.3}]}, "ground_state": {"method": "r²SCAN+U", "program": "dft", "energy_above_hull_meV_per_atom": 2, "magnetic_order": "antiferromagnetic"}, "notes_on_the_results": {"notes": ["They are fitted to E = −Σ J e·e over pairs of unit vectors, so a positive J favours parallel spins. There are 16 couplings, out to 5.9 Å, which take in those of longer bonds. Of the couplings, 4 are too small to tell from none, and taken as none. The fit misses the energies by 0.12 meV per spin, where those energies span 9.3 meV per spin. So large a misfit could hide weak couplings that matter, so the results are rough.", "All of one atom's couplings add up to: Mn +9.20, Fe +8.51 meV. In such a sum each counts as positive where it favours this order. In the model, parallel spins lie 3.2 meV per spin above this order, with the structure held.", "Cooled in UppASD, the model ends in a spiral or canted state, 0.68 meV per spin below this order. That gain is 13.3% of the cooled state's energy. In that state the Mn–Fe pairs at 5.16 Å that are parallel in this order have a mean cosine of −0.71, and the Mn–Mn pairs at 5.18 Å that are parallel in this order have a mean cosine of −0.50.", "In a classical Monte Carlo (UppASD) the cooled state orders at 19 K, against 39 K in mean field. Since that state isn't the collinear order that was calculated, neither of its temperatures is given as a value.", "With the same couplings, quantum spins that all had one S would have mean-field and Curie–Weiss temperatures (S + 1)/S times as large as these classical ones. But the model's moments differ in size, and if the real spins do too, no such factor holds.", "The remaining notes are on the crystal's structure and ground state.", "The lowest calculated mixture of competing phases rests on the fitted energy of Fe, with which that metal's compounds are usually off by 0.1 eV for each of its atoms, and seldom by over 0.3. Alloys and other metal-rich compounds of Fe are left out in r²SCAN+U, and one of them might lower the mixture."]}, "run_times": {"this_property": ["r²SCAN+U single point, 20 runs (spin-polarised): from 18 s (24 atoms, 42 k-points) to 65 s (48 atoms, 24 k-points) on 16 vCPUs, summing to 13 min.", "r²SCAN+U single point, 2 runs (24 atoms, 42 k-points, spin-polarised): 50 to 51 s each on 4 vCPUs (Intel Xeon).", "UppASD, classical Heisenberg Monte Carlo temperature scan with the model's ground state (8 spins and 48 couplings per cell, supercells of some thousands of spins): 40 s on 16 vCPUs (Intel Xeon).", "Together these used 3.9 vCPU-hours."]}}